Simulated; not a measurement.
{"material": "amorphous Ho₀.₈Ta₀.₂O₁.₇ on GaN", "family": "amorphous insulators on GaN and silicon carbide", "design": {"channel": "GaN", "host": "Ho", "guest": "Ta", "share": 0.2, "nitrogen": 0}, "what": "one periodic stack of amorphous Ho₀.₈Ta₀.₂O₁.₇ and GaN(0001), with two interfaces", "formula": "Ga120Ho32Ta8H18N120O77", "method": "Quenched from the melt with the learned potential PET-MAD, and partly relaxed in r²SCAN (our DFT code) with the channel's inner planes held. The barriers use this stack's line-up, HSE06 edges for the channel, and dielectric-dependent PBE0 edges for the vibrating glass. The channel is two mirrored halves, whose backs are capped with hydrogen and face each other across a gap.", "check_against_measurements": {"summary": "Barriers for holes were compared with 18 photoemission values from three groups, mostly of simple oxides on GaN. A change of insulator within one group's values was 0.63 eV off, against 1.03 eV for predicting no change, but among the metal oxides alone it was hardly better than predicting no change. Barriers for electrons failed the same check (1.6 eV off, no better than no change), and oxynitrides, the interface's own dipole and the other properties are unchecked.", "properties": {"barrier for holes": {"bar": "missed, with an error in a change of 0.63 eV, where 0.5 was allowed and predicting no change gives 1.03", "least_change_taken_as_resolved": "0.65 eV"}}, "failed": {"barrier for electrons": "an error in a change of 1.63 eV, against a bar of 0.50 and 1.60 for predicting no change"}}, "caveats": ["The learned potential treated Ho as Y. DFT has Ho with its 4f shell in the core, so the edges leave out any 4f levels.", "The hybrid's gaps of these glasses can miss those of real films by about 2 eV either way. Silica's is 9.9 eV against a measured 8.9 (Afanas'ev and Stesmans, 2000), and MgO's barriers on GaN are 2.3 eV for holes and 0.1 for electrons, against a measured 1.2 and 2.8 (Supardan and colleagues, 2019)."], "caution": "Some of these results are doubtful; see the notes after them.", "quench_ps": 13.8, "barriers_ev": {"electrons": 1.644, "holes": 1.063}, "r2scan_gap_at_one_k_point_ev": 2.273, "largest_force_left_ev_angstrom": 0.154, "structure_from_learned_potential": {"lattice_angstrom": [[9.567, 5.524, 0.0], [-9.567, 5.524, 0.0], [0.0, 0.0, 46.83]], "sites_fractional": [["Ga", 0.9918, 0.4969, 0.6009], ["Ga", 0.1738, 0.8313, 0.599], ["Ga", 0.0025, 0.9972, 0.6008], ["Ga", 0.1624, 0.3305, 0.5971], ["Ga", 0.3364, 0.6649, 0.5976], ["Ga", 0.3299, 0.1616, 0.6007], ["Ga", 0.5003, 0.4996, 0.5905], ["Ga", 0.6677, 0.833, 0.6037], ["Ga", 0.5037, 0.0009, 0.5989], ["Ga", 0.6646, 0.3357, 0.5999], ["Ga", 0.8353, 0.6686, 0.5968], ["Ga", 0.8358, 0.1633, 0.5983], ["N", 0.1641, 0.6594, 0.5861], ["N", 0.3368, 0.001, 0.5852], ["N", 0.1664, 0.1653, 0.5858], ["N", 0.3322, 0.497, 0.584], ["N", 0.5041, 0.8329, 0.5857], ["N", 0.4958, 0.3295, 0.5854], ["N", 0.6663, 0.6685, 0.5853], ["N", 0.8341, 0.9941, 0.5861], ["N", 0.6687, 0.1697, 0.586], ["N", 0.8294, 0.4987, 0.5847], ["N", 0.0065, 0.8337, 0.5855], ["N", 0.998, 0.3351, 0.5851], ["Ga", 0.1653, 0.6653, 0.5441], ["Ga", 0.334, 0.0, 0.5438], ["Ga", 0.1664, 0.1656, 0.5441], ["Ga", 0.3314, 0.4997, 0.5422], ["Ga", 0.5018, 0.8339, 0.5441], ["Ga", 0.4995, 0.3303, 0.543], ["Ga", 0.6687, 0.67, 0.543], ["Ga", 0.8334, 0.9986, 0.5445], ["Ga", 0.667, 0.1669, 0.5441], ["Ga", 0.8331, 0.4993, 0.5435], ["Ga", 0.002, 0.8346, 0.5438], ["Ga", 0.9989, 0.3339, 0.5437], ["N", 0.0, 0.5, 0.53], ["N", 0.1667, 0.8333, 0.53], ["N", 0.0, 0.0, 0.53], ["N", 0.1667, 0.3333, 0.53], ["N", 0.3333, 0.6667, 0.53], ["N", 0.3333, 0.1667, 0.53], ["N", 0.5, 0.5, 0.53], ["N", 0.6667, 0.8333, 0.53], ["N", 0.5, 0.0, 0.53], ["N", 0.6667, 0.3333, 0.53], ["N", 0.8333, 0.6667, 0.53], ["N", 0.8333, 0.1667, 0.53], ["Ga", 0.0, 0.5, 0.4882], ["Ga", 0.1667, 0.8333, 0.4882], ["Ga", 0.0, 0.0, 0.4882], ["Ga", 0.1667, 0.3333, 0.4882], ["Ga", 0.3333, 0.6667, 0.4882], ["Ga", 0.3333, 0.1667, 0.4882], ["Ga", 0.5, 0.5, 0.4882], ["Ga", 0.6667, 0.8333, 0.4882], ["Ga", 0.5, 0.0, 0.4882], ["Ga", 0.6667, 0.3333, 0.4882], ["Ga", 0.8333, 0.6667, 0.4882], ["Ga", 0.8333, 0.1667, 0.4882], ["N", 0.1667, 0.6667, 0.4745], ["N", 0.3333, 1.0, 0.4745], ["N", 0.1667, 0.1667, 0.4745], ["N", 0.3333, 0.5, 0.4745], ["N", 0.5, 0.8333, 0.4745], ["N", 0.5, 0.3333, 0.4745], ["N", 0.6667, 0.6667, 0.4745], ["N", 0.8333, 1.0, 0.4745], ["N", 0.6667, 0.1667, 0.4745], ["N", 0.8333, 0.5, 0.4745], ["N", 0.0, 0.8333, 0.4745], ["N", 1.0, 0.3333, 0.4745], ["Ga", 0.1667, 0.6667, 0.4328], ["Ga", 0.3333, 1.0, 0.4328], ["Ga", 0.1667, 0.1667, 0.4328], ["Ga", 0.3333, 0.5, 0.4328], ["Ga", 0.5, 0.8333, 0.4328], ["Ga", 0.5, 0.3333, 0.4328], ["Ga", 0.6667, 0.6667, 0.4328], ["Ga", 0.8333, 1.0, 0.4328], ["Ga", 0.6667, 0.1667, 0.4328], ["Ga", 0.8333, 0.5, 0.4328], ["Ga", 0.0, 0.8333, 0.4328], ["Ga", 1.0, 0.3333, 0.4328], ["N", 0.0, 0.5, 0.4191], ["N", 0.1667, 0.8333, 0.4191], ["N", 0.0, 0.0, 0.4191], ["N", 0.1667, 0.3333, 0.4191], ["N", 0.3333, 0.6667, 0.4191], ["N", 0.3333, 0.1667, 0.4191], ["N", 0.5, 0.5, 0.4191], ["N", 0.6667, 0.8333, 0.4191], ["N", 0.5, 0.0, 0.4191], ["N", 0.6667, 0.3333, 0.4191], ["N", 0.8333, 0.6667, 0.4191], ["N", 0.8333, 0.1667, 0.4191], ["Ga", 0.0, 0.5, 0.3773], ["Ga", 0.1667, 0.8333, 0.3773], ["Ga", 0.0, 0.0, 0.3773], ["Ga", 0.1667, 0.3333, 0.3773], ["Ga", 0.3333, 0.6667, 0.3773], ["Ga", 0.3333, 0.1667, 0.3773], ["Ga", 0.5, 0.5, 0.3773], ["Ga", 0.6667, 0.8333, 0.3773], ["Ga", 0.5, 0.0, 0.3773], ["Ga", 0.6667, 0.3333, 0.3773], ["Ga", 0.8333, 0.6667, 0.3773], ["Ga", 0.8333, 0.1667, 0.3773], ["N", 0.1667, 0.6667, 0.3636], ["N", 0.3333, 1.0, 0.3636], ["N", 0.1667, 0.1667, 0.3636], ["N", 0.3333, 0.5, 0.3636], ["N", 0.5, 0.8333, 0.3636], ["N", 0.5, 0.3333, 0.3636], ["N", 0.6667, 0.6667, 0.3636], ["N", 0.8333, 1.0, 0.3636], ["N", 0.6667, 0.1667, 0.3636], ["N", 0.8333, 0.5, 0.3636], ["N", 0.0, 0.8333, 0.3636], ["N", 1.0, 0.3333, 0.3636], ["H", 0.3333, 1.0, 0.3418], ["H", 0.1667, 0.1667, 0.3418], ["H", 0.3333, 0.5, 0.3418], ["H", 0.5, 0.8333, 0.3418], ["H", 0.6667, 0.6667, 0.3418], ["H", 0.6667, 0.1667, 0.3418], ["H", 0.8333, 0.5, 0.3418], ["H", 0.0, 0.8333, 0.3418], ["H", 1.0, 0.3333, 0.3418], ["Ga", 0.9969, 0.4921, 0.9996], ["Ga", 0.1658, 0.8273, 0.0018], ["Ga", 0.9965, 0.0003, 0.9983], ["Ga", 0.1731, 0.3296, 0.9963], ["Ga", 0.3344, 0.6623, 0.9996], ["Ga", 0.3291, 0.158, 0.0013], ["Ga", 0.5015, 0.4877, 0.0001], ["Ga", 0.667, 0.8296, 0.0013], ["Ga", 0.5065, 0.9984, 0.001], ["Ga", 0.6665, 0.3267, 0.0024], ["Ga", 0.8348, 0.6677, 0.0017], ["Ga", 0.8317, 0.1616, 0.9982], ["N", 0.1657, 0.6594, 0.0136], ["N", 0.3357, 0.9937, 0.014], ["N", 0.1642, 0.1634, 0.0133], ["N", 0.336, 0.4951, 0.0126], ["N", 0.4988, 0.8291, 0.014], ["N", 0.498, 0.3236, 0.0146], ["N", 0.6636, 0.6598, 0.0141], ["N", 0.8314, 0.998, 0.0138], ["N", 0.6708, 0.1632, 0.0148], ["N", 0.8334, 0.4978, 0.0141], ["N", 0.0024, 0.836, 0.0139], ["N", 0.0025, 0.3263, 0.0118], ["Ga", 0.1666, 0.6653, 0.0553], ["Ga", 0.334, 0.9994, 0.0556], ["Ga", 0.1656, 0.1666, 0.0549], ["Ga", 0.3331, 0.4987, 0.0547], ["Ga", 0.4995, 0.8326, 0.0555], ["Ga", 0.4996, 0.3324, 0.056], ["Ga", 0.6659, 0.6656, 0.0556], ["Ga", 0.8337, 0.0005, 0.0552], ["Ga", 0.6679, 0.1659, 0.0559], ["Ga", 0.834, 0.5001, 0.0556], ["Ga", 0.0005, 0.8348, 0.0555], ["Ga", 0.0007, 0.3318, 0.0542], ["N", 0.0, 0.5, 0.0691], ["N", 0.1667, 0.8333, 0.0691], ["N", 0.0, 0.0, 0.0691], ["N", 0.1667, 0.3333, 0.0691], ["N", 0.3333, 0.6667, 0.0691], ["N", 0.3333, 0.1667, 0.0691], ["N", 0.5, 0.5, 0.0691], ["N", 0.6667, 0.8333, 0.0691], ["N", 0.5, 0.0, 0.0691], ["N", 0.6667, 0.3333, 0.0691], ["N", 0.8333, 0.6667, 0.0691], ["N", 0.8333, 0.1667, 0.0691], ["Ga", 0.0, 0.5, 0.1109], ["Ga", 0.1667, 0.8333, 0.1109], ["Ga", 0.0, 0.0, 0.1109], ["Ga", 0.1667, 0.3333, 0.1109], ["Ga", 0.3333, 0.6667, 0.1109], ["Ga", 0.3333, 0.1667, 0.1109], ["Ga", 0.5, 0.5, 0.1109], ["Ga", 0.6667, 0.8333, 0.1109], ["Ga", 0.5, 0.0, 0.1109], ["Ga", 0.6667, 0.3333, 0.1109], ["Ga", 0.8333, 0.6667, 0.1109], ["Ga", 0.8333, 0.1667, 0.1109], ["N", 0.1667, 0.6667, 0.1246], ["N", 0.3333, 1.0, 0.1246], ["N", 0.1667, 0.1667, 0.1246], ["N", 0.3333, 0.5, 0.1246], ["N", 0.5, 0.8333, 0.1246], ["N", 0.5, 0.3333, 0.1246], ["N", 0.6667, 0.6667, 0.1246], ["N", 0.8333, 1.0, 0.1246], ["N", 0.6667, 0.1667, 0.1246], ["N", 0.8333, 0.5, 0.1246], ["N", 0.0, 0.8333, 0.1246], ["N", 1.0, 0.3333, 0.1246], ["Ga", 0.1667, 0.6667, 0.1664], ["Ga", 0.3333, 1.0, 0.1664], ["Ga", 0.1667, 0.1667, 0.1664], ["Ga", 0.3333, 0.5, 0.1664], ["Ga", 0.5, 0.8333, 0.1664], ["Ga", 0.5, 0.3333, 0.1664], ["Ga", 0.6667, 0.6667, 0.1664], ["Ga", 0.8333, 1.0, 0.1664], ["Ga", 0.6667, 0.1667, 0.1664], ["Ga", 0.8333, 0.5, 0.1664], ["Ga", 0.0, 0.8333, 0.1664], ["Ga", 1.0, 0.3333, 0.1664], ["N", 0.0, 0.5, 0.18], ["N", 0.1667, 0.8333, 0.18], ["N", 0.0, 0.0, 0.18], ["N", 0.1667, 0.3333, 0.18], ["N", 0.3333, 0.6667, 0.18], ["N", 0.3333, 0.1667, 0.18], ["N", 0.5, 0.5, 0.18], ["N", 0.6667, 0.8333, 0.18], ["N", 0.5, 0.0, 0.18], ["N", 0.6667, 0.3333, 0.18], ["N", 0.8333, 0.6667, 0.18], ["N", 0.8333, 0.1667, 0.18], ["Ga", 0.0, 0.5, 0.2218], ["Ga", 0.1667, 0.8333, 0.2218], ["Ga", 0.0, 0.0, 0.2218], ["Ga", 0.1667, 0.3333, 0.2218], ["Ga", 0.3333, 0.6667, 0.2218], ["Ga", 0.3333, 0.1667, 0.2218], ["Ga", 0.5, 0.5, 0.2218], ["Ga", 0.6667, 0.8333, 0.2218], ["Ga", 0.5, 0.0, 0.2218], ["Ga", 0.6667, 0.3333, 0.2218], ["Ga", 0.8333, 0.6667, 0.2218], ["Ga", 0.8333, 0.1667, 0.2218], ["N", 0.1667, 0.6667, 0.2355], ["N", 0.3333, 1.0, 0.2355], ["N", 0.1667, 0.1667, 0.2355], ["N", 0.3333, 0.5, 0.2355], ["N", 0.5, 0.8333, 0.2355], ["N", 0.5, 0.3333, 0.2355], ["N", 0.6667, 0.6667, 0.2355], ["N", 0.8333, 1.0, 0.2355], ["N", 0.6667, 0.1667, 0.2355], ["N", 0.8333, 0.5, 0.2355], ["N", 0.0, 0.8333, 0.2355], ["N", 1.0, 0.3333, 0.2355], ["H", 0.3333, 1.0, 0.2573], ["H", 0.1667, 0.1667, 0.2573], ["H", 0.3333, 0.5, 0.2573], ["H", 0.5, 0.8333, 0.2573], ["H", 0.6667, 0.6667, 0.2573], ["H", 0.6667, 0.1667, 0.2573], ["H", 0.8333, 0.5, 0.2573], ["H", 0.0, 0.8333, 0.2573], ["H", 1.0, 0.3333, 0.2573], ["O", 0.1131, 0.393, 0.6942], ["O", 0.5141, 0.9851, 0.638], ["O", 0.2591, 0.5162, 0.8004], ["Ho", 0.3323, 0.4324, 0.8459], ["O", 0.901, 0.3325, 0.8015], ["Ho", 0.4586, 0.7947, 0.8815], ["O", 0.6588, 0.8221, 0.9624], ["O", 0.6535, 0.5441, 0.904], ["Ho", 0.347, 0.9881, 0.9392], ["O", 0.8546, 0.8702, 0.849], ["O", 0.0962, 0.7035, 0.8514], ["O", 0.2814, 0.3082, 0.8873], ["Ho", 0.7775, 0.504, 0.9374], ["O", 0.9663, 0.9962, 0.9594], ["Ho", 0.4695, 0.3036, 0.6705], ["O", 0.5608, 0.9513, 0.7537], ["Ho", 0.3526, 0.1057, 0.8076], ["O", 0.8729, 0.8418, 0.9029], ["Ho", 0.5132, 0.6425, 0.942], ["O", 0.9334, 0.5922, 0.7413], ["Ho", 0.6071, 0.6927, 0.6854], ["O", 0.8081, 0.84, 0.6974], ["O", 0.3178, 0.6203, 0.8579], ["O", 0.2355, 0.6477, 0.6785], ["O", 0.8017, 0.7997, 0.7934], ["O", 0.3407, 0.6585, 0.9598], ["O", 0.1311, 0.2536, 0.834], ["Ho", 0.4451, 0.7225, 0.759], ["O", 0.532, 0.0241, 0.9613], ["O", 0.101, 0.4832, 0.9026], ["O", 0.7352, 0.0187, 0.8261], ["O", 0.2814, 0.8834, 0.8002], ["O", 0.2196, 0.837, 0.6374], ["Ho", 0.0894, 0.3094, 0.7919], ["Ho", 0.5528, 0.0286, 0.7123], ["Ho", 0.1704, 0.8318, 0.761], ["O", 0.1946, 0.3304, 0.9563], ["O", 0.8383, 0.6738, 0.6356], ["O", 0.5763, 0.17, 0.8138], ["Ho", 0.0891, 0.1162, 0.8714], ["O", 0.6457, 0.3428, 0.6391], ["Ta", 0.2456, 0.4847, 0.6652], ["O", 0.0205, 0.725, 0.6837], ["O", 0.1663, 0.3605, 0.6357], ["O", 0.1907, 0.0101, 0.9069], ["Ho", 0.258, 0.6925, 0.8206], ["Ho", 0.9467, 0.2333, 0.7259], ["O", 0.1582, 0.9906, 0.84], ["Ho", 0.9506, 0.5092, 0.8771], ["Ta", 0.1733, 0.1135, 0.7336], ["Ho", 0.6566, 0.1208, 0.8561], ["O", 0.8052, 0.6104, 0.8526], ["O", 0.5125, 0.8367, 0.687], ["Ho", 0.0891, 0.5767, 0.7132], ["Ho", 0.7171, 0.4203, 0.7259], ["O", 0.8411, 0.6821, 0.9629], ["O", 0.7374, 0.4545, 0.7805], ["Ho", 0.0142, 0.309, 0.9313], ["Ta", 0.7348, 0.7003, 0.8795], ["O", 0.1736, 0.2592, 0.7531], ["Ho", 0.8224, 0.8779, 0.7428], ["Ta", 0.9198, 0.475, 0.775], ["O", 0.4054, 0.4753, 0.6752], ["Ta", 0.3773, 0.8324, 0.6606], ["Ta", 0.87, 0.5833, 0.6651], ["Ho", 0.8613, 0.0043, 0.6662], ["O", 0.5868, 0.2364, 0.6973], ["O", 0.3292, 0.1535, 0.6398], ["O", 0.2629, 0.7264, 0.7409], ["O", 0.4429, 0.3312, 0.8251], ["O", 0.9737, 0.6507, 0.9127], ["O", 0.8738, 0.0871, 0.7631], ["O", 0.2836, 0.1525, 0.7002], ["O", 0.77, 0.1142, 0.6951], ["O", 0.5063, 0.1868, 0.918], ["Ho", 0.2341, 0.9001, 0.873], ["O", 0.0172, 0.0898, 0.709], ["O", 0.5948, 0.6837, 0.8502], ["O", 0.3047, 0.1309, 0.9628], ["O", 0.3429, 0.9382, 0.6878], ["O", 0.3586, 0.6576, 0.6366], ["O", 0.6739, 0.3135, 0.9633], ["O", 0.0222, 0.9946, 0.6398], ["O", 0.6857, 0.8248, 0.6423], ["O", 0.8474, 0.1587, 0.6369], ["O", 0.8707, 0.4352, 0.6929], ["O", 0.81, 0.3354, 0.9144], ["Ta", 0.6983, 0.832, 0.821], ["O", 0.0349, 0.6465, 0.7951], ["Ho", 0.1704, 0.9669, 0.6665], ["Ho", 0.7066, 0.1188, 0.7826], ["O", 0.9886, 0.4779, 0.9606], ["O", 0.6132, 0.7635, 0.9036], ["O", 0.5076, 0.462, 0.9599], ["O", 0.0463, 0.4328, 0.7529], ["O", 0.3129, 0.8184, 0.9084], ["Ho", 0.3474, 0.2829, 0.9305], ["Ho", 0.7902, 0.9667, 0.9277], ["Ho", 0.011, 0.8529, 0.9373], ["O", 0.7657, 0.3397, 0.8561], ["O", 0.0405, 0.9193, 0.7452], ["O", 0.814, 0.1541, 0.9568], ["O", 0.692, 0.5308, 0.686], ["O", 0.954, 0.1379, 0.9018], ["O", 0.4356, 0.9434, 0.8553], ["Ho", 0.1577, 0.6395, 0.9355], ["O", 0.5939, 0.6979, 0.7348], ["O", 0.7686, 0.2753, 0.7474], ["Ta", 0.6635, 0.1795, 0.9337], ["O", 0.9428, 0.4867, 0.6398], ["Ho", 0.6613, 0.4003, 0.8246], ["Ho", 0.7637, 0.2585, 0.6623], ["Ho", 0.976, 0.7831, 0.8256], ["O", 0.648, 0.0409, 0.9042], ["O", 0.166, 0.8191, 0.9618], ["O", 0.5225, 0.7743, 0.8034], ["O", 0.2959, 0.0817, 0.7609]]}, "structure_after_r2scan": {"lattice_angstrom": [[9.567, 5.524, 0.0], [-9.567, 5.524, 0.0], [0.0, 0.0, 46.83]], "sites_fractional": [["Ga", 0.9918, 0.5014, 0.6015], ["Ga", 0.1732, 0.8353, 0.5998], ["Ga", 0.0025, 0.0012, 0.6015], ["Ga", 0.1624, 0.3345, 0.5983], ["Ga", 0.336, 0.6682, 0.5982], ["Ga", 0.33, 0.1651, 0.6013], ["Ga", 0.5002, 0.5023, 0.5911], ["Ga", 0.668, 0.8371, 0.6039], ["Ga", 0.5031, 0.003, 0.5987], ["Ga", 0.6633, 0.3376, 0.6001], ["Ga", 0.8356, 0.6716, 0.5971], ["Ga", 0.835, 0.1676, 0.5987], ["N", 0.1643, 0.6637, 0.5865], ["N", 0.3362, 0.0041, 0.5854], ["N", 0.1665, 0.1693, 0.5863], ["N", 0.3321, 0.5003, 0.5845], ["N", 0.5037, 0.8349, 0.5857], ["N", 0.4954, 0.332, 0.5855], ["N", 0.6666, 0.6715, 0.5856], ["N", 0.8345, 0.9986, 0.5865], ["N", 0.668, 0.1722, 0.5859], ["N", 0.8292, 0.5012, 0.585], ["N", 0.0067, 0.8378, 0.5858], ["N", 0.9987, 0.3393, 0.5855], ["Ga", 0.1652, 0.6659, 0.5444], ["Ga", 0.3338, 0.0005, 0.5441], ["Ga", 0.1664, 0.1663, 0.5445], ["Ga", 0.3312, 0.5, 0.5426], ["Ga", 0.5018, 0.8341, 0.5442], ["Ga", 0.4993, 0.3306, 0.5432], ["Ga", 0.6687, 0.6703, 0.5432], ["Ga", 0.8336, 0.9993, 0.5448], ["Ga", 0.667, 0.1673, 0.5442], ["Ga", 0.8332, 0.4996, 0.5438], ["Ga", 0.0023, 0.8354, 0.5441], ["Ga", 0.9992, 0.3346, 0.544], ["N", 0.0, 0.5, 0.53], ["N", 0.1667, 0.8333, 0.53], ["N", 0.0, 0.0, 0.53], ["N", 0.1667, 0.3333, 0.53], ["N", 0.3333, 0.6667, 0.53], ["N", 0.3333, 0.1667, 0.53], ["N", 0.5, 0.5, 0.53], ["N", 0.6667, 0.8333, 0.53], ["N", 0.5, 0.0, 0.53], ["N", 0.6667, 0.3333, 0.53], ["N", 0.8333, 0.6667, 0.53], ["N", 0.8333, 0.1667, 0.53], ["Ga", 0.0, 0.5, 0.4882], ["Ga", 0.1667, 0.8333, 0.4882], ["Ga", 0.0, 0.0, 0.4882], ["Ga", 0.1667, 0.3333, 0.4882], ["Ga", 0.3333, 0.6667, 0.4882], ["Ga", 0.3333, 0.1667, 0.4882], ["Ga", 0.5, 0.5, 0.4882], ["Ga", 0.6667, 0.8333, 0.4882], ["Ga", 0.5, 0.0, 0.4882], ["Ga", 0.6667, 0.3333, 0.4882], ["Ga", 0.8333, 0.6667, 0.4882], ["Ga", 0.8333, 0.1667, 0.4882], ["N", 0.1667, 0.6667, 0.4745], ["N", 0.3333, 1.0, 0.4745], ["N", 0.1667, 0.1667, 0.4745], ["N", 0.3333, 0.5, 0.4745], ["N", 0.5, 0.8333, 0.4745], ["N", 0.5, 0.3333, 0.4745], ["N", 0.6667, 0.6667, 0.4745], ["N", 0.8333, 1.0, 0.4745], ["N", 0.6667, 0.1667, 0.4745], ["N", 0.8333, 0.5, 0.4745], ["N", 0.0, 0.8333, 0.4745], ["N", 1.0, 0.3333, 0.4745], ["Ga", 0.1667, 0.6667, 0.4328], ["Ga", 0.3333, 1.0, 0.4328], ["Ga", 0.1667, 0.1667, 0.4328], ["Ga", 0.3333, 0.5, 0.4328], ["Ga", 0.5, 0.8333, 0.4328], ["Ga", 0.5, 0.3333, 0.4328], ["Ga", 0.6667, 0.6667, 0.4328], ["Ga", 0.8333, 1.0, 0.4328], ["Ga", 0.6667, 0.1667, 0.4328], ["Ga", 0.8333, 0.5, 0.4328], ["Ga", 0.0, 0.8333, 0.4328], ["Ga", 1.0, 0.3333, 0.4328], ["N", 0.0, 0.5, 0.4191], ["N", 0.1667, 0.8333, 0.4191], ["N", 0.0, 0.0, 0.4191], ["N", 0.1667, 0.3333, 0.4191], ["N", 0.3333, 0.6667, 0.4191], ["N", 0.3333, 0.1667, 0.4191], ["N", 0.5, 0.5, 0.4191], ["N", 0.6667, 0.8333, 0.4191], ["N", 0.5, 0.0, 0.4191], ["N", 0.6667, 0.3333, 0.4191], ["N", 0.8333, 0.6667, 0.4191], ["N", 0.8333, 0.1667, 0.4191], ["Ga", 0.0, 0.5, 0.3773], ["Ga", 0.1667, 0.8333, 0.3773], ["Ga", 0.0, 0.0, 0.3773], ["Ga", 0.1667, 0.3333, 0.3773], ["Ga", 0.3333, 0.6667, 0.3773], ["Ga", 0.3333, 0.1667, 0.3773], ["Ga", 0.5, 0.5, 0.3773], ["Ga", 0.6667, 0.8333, 0.3773], ["Ga", 0.5, 0.0, 0.3773], ["Ga", 0.6667, 0.3333, 0.3773], ["Ga", 0.8333, 0.6667, 0.3773], ["Ga", 0.8333, 0.1667, 0.3773], ["N", 0.1667, 0.6667, 0.3636], ["N", 0.3333, 1.0, 0.3636], ["N", 0.1667, 0.1667, 0.3636], ["N", 0.3333, 0.5, 0.3636], ["N", 0.5, 0.8333, 0.3636], ["N", 0.5, 0.3333, 0.3636], ["N", 0.6667, 0.6667, 0.3636], ["N", 0.8333, 1.0, 0.3636], ["N", 0.6667, 0.1667, 0.3636], ["N", 0.8333, 0.5, 0.3636], ["N", 0.0, 0.8333, 0.3636], ["N", 1.0, 0.3333, 0.3636], ["H", 0.3333, 1.0, 0.3418], ["H", 0.1667, 0.1667, 0.3418], ["H", 0.3333, 0.5, 0.3418], ["H", 0.5, 0.8333, 0.3418], ["H", 0.6667, 0.6667, 0.3418], ["H", 0.6667, 0.1667, 0.3418], ["H", 0.8333, 0.5, 0.3418], ["H", 0.0, 0.8333, 0.3418], ["H", 1.0, 0.3333, 0.3418], ["Ga", 0.9983, 0.4949, 0.9995], ["Ga", 0.1659, 0.8306, 0.0013], ["Ga", 0.9949, 0.0027, 0.9985], ["Ga", 0.1704, 0.3316, 0.9966], ["Ga", 0.3334, 0.6647, 0.9988], ["Ga", 0.3277, 0.1607, 0.0013], ["Ga", 0.5005, 0.4918, 0.9988], ["Ga", 0.6653, 0.8303, 0.0008], ["Ga", 0.5055, 0.0021, 0.0007], ["Ga", 0.6675, 0.332, 0.0024], ["Ga", 0.8339, 0.6682, 0.0014], ["Ga", 0.8308, 0.1652, 0.9983], ["N", 0.1664, 0.6632, 0.0134], ["N", 0.3351, 0.9967, 0.0139], ["N", 0.1627, 0.1655, 0.0135], ["N", 0.3352, 0.4977, 0.0122], ["N", 0.4981, 0.8319, 0.0134], ["N", 0.4974, 0.328, 0.014], ["N", 0.663, 0.6615, 0.0138], ["N", 0.829, 0.9998, 0.0135], ["N", 0.6699, 0.1667, 0.0146], ["N", 0.8354, 0.5009, 0.0143], ["N", 0.0016, 0.8378, 0.0135], ["N", 0.0012, 0.328, 0.0122], ["Ga", 0.1668, 0.6659, 0.0551], ["Ga", 0.3339, 0.9997, 0.0555], ["Ga", 0.1653, 0.1669, 0.0549], ["Ga", 0.3332, 0.4992, 0.0544], ["Ga", 0.4993, 0.8329, 0.0552], ["Ga", 0.4995, 0.3331, 0.0556], ["Ga", 0.6656, 0.6656, 0.0554], ["Ga", 0.8331, 0.0006, 0.0551], ["Ga", 0.6677, 0.1664, 0.0558], ["Ga", 0.8345, 0.5006, 0.0556], ["Ga", 0.0004, 0.8349, 0.0553], ["Ga", 0.0005, 0.332, 0.0544], ["N", 0.0, 0.5, 0.0691], ["N", 0.1667, 0.8333, 0.0691], ["N", 0.0, 0.0, 0.0691], ["N", 0.1667, 0.3333, 0.0691], ["N", 0.3333, 0.6667, 0.0691], ["N", 0.3333, 0.1667, 0.0691], ["N", 0.5, 0.5, 0.0691], ["N", 0.6667, 0.8333, 0.0691], ["N", 0.5, 0.0, 0.0691], ["N", 0.6667, 0.3333, 0.0691], ["N", 0.8333, 0.6667, 0.0691], ["N", 0.8333, 0.1667, 0.0691], ["Ga", 0.0, 0.5, 0.1109], ["Ga", 0.1667, 0.8333, 0.1109], ["Ga", 0.0, 0.0, 0.1109], ["Ga", 0.1667, 0.3333, 0.1109], ["Ga", 0.3333, 0.6667, 0.1109], ["Ga", 0.3333, 0.1667, 0.1109], ["Ga", 0.5, 0.5, 0.1109], ["Ga", 0.6667, 0.8333, 0.1109], ["Ga", 0.5, 0.0, 0.1109], ["Ga", 0.6667, 0.3333, 0.1109], ["Ga", 0.8333, 0.6667, 0.1109], ["Ga", 0.8333, 0.1667, 0.1109], ["N", 0.1667, 0.6667, 0.1246], ["N", 0.3333, 1.0, 0.1246], ["N", 0.1667, 0.1667, 0.1246], ["N", 0.3333, 0.5, 0.1246], ["N", 0.5, 0.8333, 0.1246], ["N", 0.5, 0.3333, 0.1246], ["N", 0.6667, 0.6667, 0.1246], ["N", 0.8333, 1.0, 0.1246], ["N", 0.6667, 0.1667, 0.1246], ["N", 0.8333, 0.5, 0.1246], ["N", 0.0, 0.8333, 0.1246], ["N", 1.0, 0.3333, 0.1246], ["Ga", 0.1667, 0.6667, 0.1664], ["Ga", 0.3333, 1.0, 0.1664], ["Ga", 0.1667, 0.1667, 0.1664], ["Ga", 0.3333, 0.5, 0.1664], ["Ga", 0.5, 0.8333, 0.1664], ["Ga", 0.5, 0.3333, 0.1664], ["Ga", 0.6667, 0.6667, 0.1664], ["Ga", 0.8333, 1.0, 0.1664], ["Ga", 0.6667, 0.1667, 0.1664], ["Ga", 0.8333, 0.5, 0.1664], ["Ga", 0.0, 0.8333, 0.1664], ["Ga", 1.0, 0.3333, 0.1664], ["N", 0.0, 0.5, 0.18], ["N", 0.1667, 0.8333, 0.18], ["N", 0.0, 0.0, 0.18], ["N", 0.1667, 0.3333, 0.18], ["N", 0.3333, 0.6667, 0.18], ["N", 0.3333, 0.1667, 0.18], ["N", 0.5, 0.5, 0.18], ["N", 0.6667, 0.8333, 0.18], ["N", 0.5, 0.0, 0.18], ["N", 0.6667, 0.3333, 0.18], ["N", 0.8333, 0.6667, 0.18], ["N", 0.8333, 0.1667, 0.18], ["Ga", 0.0, 0.5, 0.2218], ["Ga", 0.1667, 0.8333, 0.2218], ["Ga", 0.0, 0.0, 0.2218], ["Ga", 0.1667, 0.3333, 0.2218], ["Ga", 0.3333, 0.6667, 0.2218], ["Ga", 0.3333, 0.1667, 0.2218], ["Ga", 0.5, 0.5, 0.2218], ["Ga", 0.6667, 0.8333, 0.2218], ["Ga", 0.5, 0.0, 0.2218], ["Ga", 0.6667, 0.3333, 0.2218], ["Ga", 0.8333, 0.6667, 0.2218], ["Ga", 0.8333, 0.1667, 0.2218], ["N", 0.1667, 0.6667, 0.2355], ["N", 0.3333, 1.0, 0.2355], ["N", 0.1667, 0.1667, 0.2355], ["N", 0.3333, 0.5, 0.2355], ["N", 0.5, 0.8333, 0.2355], ["N", 0.5, 0.3333, 0.2355], ["N", 0.6667, 0.6667, 0.2355], ["N", 0.8333, 1.0, 0.2355], ["N", 0.6667, 0.1667, 0.2355], ["N", 0.8333, 0.5, 0.2355], ["N", 0.0, 0.8333, 0.2355], ["N", 1.0, 0.3333, 0.2355], ["H", 0.3333, 1.0, 0.2573], ["H", 0.1667, 0.1667, 0.2573], ["H", 0.3333, 0.5, 0.2573], ["H", 0.5, 0.8333, 0.2573], ["H", 0.6667, 0.6667, 0.2573], ["H", 0.6667, 0.1667, 0.2573], ["H", 0.8333, 0.5, 0.2573], ["H", 0.0, 0.8333, 0.2573], ["H", 1.0, 0.3333, 0.2573], ["O", 0.1113, 0.4047, 0.6955], ["O", 0.5099, 0.9863, 0.6374], ["O", 0.2324, 0.509, 0.807], ["Ho", 0.3053, 0.4349, 0.8475], ["O", 0.892, 0.3475, 0.8023], ["Ho", 0.4686, 0.8302, 0.8793], ["O", 0.6538, 0.8198, 0.9619], ["O", 0.6404, 0.5735, 0.903], ["Ho", 0.3463, 0.9999, 0.9383], ["O", 0.8665, 0.9049, 0.85], ["O", 0.0849, 0.712, 0.8524], ["O", 0.2615, 0.3131, 0.889], ["Ho", 0.7503, 0.511, 0.9347], ["O", 0.9593, 0.9971, 0.9598], ["Ho", 0.4711, 0.3165, 0.6706], ["O", 0.5462, 0.9881, 0.7529], ["Ho", 0.3484, 0.1145, 0.8118], ["O", 0.8743, 0.8598, 0.9036], ["Ho", 0.5089, 0.6517, 0.939], ["O", 0.9306, 0.6063, 0.7415], ["Ho", 0.6106, 0.7112, 0.6861], ["O", 0.8151, 0.8536, 0.6962], ["O", 0.3246, 0.6478, 0.8581], ["O", 0.2405, 0.6595, 0.6808], ["O", 0.8266, 0.8369, 0.7944], ["O", 0.3379, 0.6612, 0.9589], ["O", 0.1098, 0.2521, 0.8359], ["Ho", 0.4592, 0.7684, 0.757], ["O", 0.5298, 0.0355, 0.9612], ["O", 0.0963, 0.4934, 0.9018], ["O", 0.739, 0.0553, 0.8265], ["O", 0.2841, 0.8935, 0.8023], ["O", 0.2157, 0.8462, 0.6384], ["Ho", 0.0705, 0.31, 0.7943], ["Ho", 0.5571, 0.0512, 0.7103], ["Ho", 0.1715, 0.849, 0.7635], ["O", 0.1869, 0.3296, 0.9566], ["O", 0.8424, 0.6853, 0.6356], ["O", 0.5753, 0.196, 0.8147], ["Ho", 0.0751, 0.1182, 0.8728], ["O", 0.642, 0.346, 0.6392], ["Ta", 0.2463, 0.495, 0.6665], ["O", 0.0265, 0.7444, 0.6846], ["O", 0.1704, 0.3699, 0.6367], ["O", 0.1866, 0.0174, 0.9081], ["Ho", 0.2327, 0.6919, 0.822], ["Ho", 0.9457, 0.2494, 0.7276], ["O", 0.155, 0.0015, 0.8413], ["Ho", 0.9453, 0.5215, 0.8786], ["Ta", 0.1733, 0.1288, 0.7356], ["Ho", 0.6566, 0.1533, 0.8567], ["O", 0.7902, 0.637, 0.8512], ["O", 0.5154, 0.8541, 0.6875], ["Ho", 0.0906, 0.5907, 0.7151], ["Ho", 0.7194, 0.4397, 0.7261], ["O", 0.8387, 0.6804, 0.9627], ["O", 0.7304, 0.4695, 0.7805], ["Ho", 0.0149, 0.3213, 0.9312], ["Ta", 0.7321, 0.7333, 0.8789], ["O", 0.1624, 0.2694, 0.7552], ["Ho", 0.8343, 0.9035, 0.7414], ["Ta", 0.9135, 0.4898, 0.7756], ["O", 0.4075, 0.4884, 0.6768], ["Ta", 0.3748, 0.8422, 0.6613], ["Ta", 0.8758, 0.6029, 0.6664], ["Ho", 0.8605, 0.018, 0.6661], ["O", 0.5911, 0.2567, 0.6971], ["O", 0.3293, 0.163, 0.6406], ["O", 0.2579, 0.7413, 0.7428], ["O", 0.4301, 0.3456, 0.8281], ["O", 0.9636, 0.6571, 0.9133], ["O", 0.8601, 0.1005, 0.7642], ["O", 0.2816, 0.1677, 0.7017], ["O", 0.7752, 0.1343, 0.6953], ["O", 0.5063, 0.2081, 0.92], ["Ho", 0.2259, 0.9086, 0.874], ["O", 0.0073, 0.0989, 0.7128], ["O", 0.6047, 0.7432, 0.8499], ["O", 0.2986, 0.1345, 0.9631], ["O", 0.3468, 0.9569, 0.6875], ["O", 0.3527, 0.6646, 0.6374], ["O", 0.682, 0.3334, 0.9636], ["O", 0.0219, 0.0064, 0.6407], ["O", 0.6871, 0.8371, 0.6427], ["O", 0.8456, 0.1716, 0.6372], ["O", 0.8745, 0.4554, 0.6937], ["O", 0.8073, 0.3523, 0.9145], ["Ta", 0.7169, 0.8756, 0.8199], ["O", 0.0287, 0.6638, 0.7957], ["Ho", 0.1722, 0.9817, 0.6675], ["Ho", 0.6973, 0.1415, 0.7828], ["O", 0.006, 0.483, 0.9609], ["O", 0.615, 0.7955, 0.9035], ["O", 0.5055, 0.4719, 0.958], ["O", 0.0434, 0.4481, 0.7542], ["O", 0.3131, 0.8296, 0.9077], ["Ho", 0.3334, 0.2857, 0.9311], ["Ho", 0.7886, 0.9799, 0.9292], ["Ho", 0.0057, 0.8552, 0.9378], ["O", 0.7532, 0.3698, 0.857], ["O", 0.0446, 0.9317, 0.7447], ["O", 0.8132, 0.165, 0.9569], ["O", 0.6957, 0.5489, 0.6863], ["O", 0.9448, 0.147, 0.9026], ["O", 0.4344, 0.9871, 0.8574], ["Ho", 0.1581, 0.6498, 0.935], ["O", 0.6053, 0.7366, 0.7339], ["O", 0.7716, 0.298, 0.7478], ["Ta", 0.6636, 0.1945, 0.934], ["O", 0.9438, 0.4985, 0.6407], ["Ho", 0.6488, 0.4227, 0.8246], ["Ho", 0.7745, 0.2822, 0.6628], ["Ho", 0.9706, 0.8013, 0.8264], ["O", 0.6459, 0.0616, 0.904], ["O", 0.1678, 0.8276, 0.9612], ["O", 0.5508, 0.8107, 0.7989], ["O", 0.2855, 0.0971, 0.7654]]}, "definitions": "The barrier for holes is the channel's valence edge less the insulator's, and that for electrons is the insulator's conduction edge less the channel's. By our own rule, the glass's valence edge passes over one filled level for every 20 anions, which in oxides usually puts it 0.2 to 0.7 eV under the highest, and with nitrogen can put it further. Its conduction edge passes over up to as many empty levels that are spread over fewer than ten atoms.", "notes_on_the_results": {"known_limit": "Against 12 measured cases on GaN and SiC, ten of this method's conduction edges were within about 0.8 eV, as often high as low. MgO's was about 3 eV too low, and that of an oxide of Al and Ti 1.5 eV too high. So a change in the barrier for electrons between insulators was no better than predicting none. Where our DFT code holds a lanthanide's 4f shell in the core, it uses pslibrary's PAW files with an added f projector. That projector was set by agreement with VASP, so a repeat in VASP isn't wholly independent. "}, "run_times": ["r²SCAN and HSE06 on the channel's crystal in our DFT code (4 atoms): 11 s on 16 vCPUs (Intel Xeon).", "melt, quench and vibrations of the glass with PET-MAD, 6 runs (97 atoms): 1,754 to 2,064 s each on 4 vCPUs (AMD EPYC).", "r²SCAN relaxation of the glass in our DFT code, 6 runs (97 atoms): 87 to 272 s each on 16 vCPUs (AMD EPYC).", "levels of the glass in our DFT code, once with HSE06 and twice with dielectric-dependent PBE0, 6 runs (97 atoms): 202 to 281 s each on 16 vCPUs (AMD EPYC).", "melt and quench of the insulator on the channel with PET-MAD, 10 runs (285 atoms): 1,147 to 1,678 s each on 16 vCPUs (AMD EPYC).", "r²SCAN relaxation of the stack in our DFT code, 10 runs (375 atoms): 529 to 1,719 s each on 16 vCPUs (AMD EPYC, Intel Xeon)."]}